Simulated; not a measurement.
{"formula": "Sr2SnSe4", "space_group": "P2_1/c", "property": "relaxed structure and formation energy", "method": {"name": "r²SCAN+rVV10", "program": "dft"}, "notes": ["The values with spin–orbit coupling rest on a further run, with no atom moved. All the others leave it out.", "The hull is built from a list of measured and predicted phases of these elements, in the same method. Most of those were relaxed by a learned potential and then loosely by DFT, which in a few left the potential's cell as it was.", "A label such as Sr1 counts that element's sites, in the structure's order.", "The formation energy is relative to fcc Sr (ferromagnetic in r²SCAN+rVV10, unlike the real metal; the moments lower that metal by about 8 meV per Sr atom), grey Sn and trigonal Se.", "The gap in r²SCAN+rVV10 is typically 20 to 30% too narrow, by our tests."], "values": {"formation_energy_eV_per_atom": -1.517, "energy_above_hull_meV_per_atom": 37, "cohesive_energy_eV_per_atom": 4.11, "band_gap_eV": 1.5, "gap_is_direct": true, "least_direct_gap_eV": 1.5, "density_g_per_cm3": 4.92, "volume_Å3_per_atom": 29.42, "magnetic_order": "none", "formation_energy_with_spin_orbit_eV_per_atom": -1.515, "band_gap_with_spin_orbit_eV": 1.49, "least_direct_gap_with_spin_orbit_eV": 1.49, "dimensions_of_bonding": 3, "is_polar": false, "nearest_neighbours_Å": {"Sn–Se": 2.5, "Sr–Se": 3.1}, "neighbours": {"Sr1": "7 Se at 3.10 to 3.36 Å [distorted SrSe₇ pentagonal bipyramid]", "Sr2": "8 Se at 3.13 to 3.47 Å [1 more Se at 4.14 Å]", "Sn": "4 Se at 2.50 to 2.56 Å [SnSe₄ tetrahedron, angles 100 to 115°]", "Se1": "1 Sn at 2.50 Å and 3 Sr (1 at 3.25, 1 at 3.36 and 1 at 3.44 Å)", "Se2, Se3 and Se4": "1 Sn at 2.52 to 2.56 Å and 4 Sr at 3.10 to 3.47 Å"}, "shortest_distances_of_other_pairs_Å": {"Sr–Sn": 3.79}, "lowest_mixture_of_other_formulas": [{"formula": "SrSe", "space_group": "Fm-3m", "share_of_atoms": 0.571, "formation_energy_eV_per_atom": -2.388, "structure_is_from": "the Materials Project"}, {"formula": "SnSe2", "space_group": "P-3m1", "share_of_atoms": 0.429, "formation_energy_eV_per_atom": -0.443, "structure_is_from": "the Materials Project"}], "energy_above_that_mixture_meV_per_atom": 37}, "structure": {"cell": {"a": 8.065, "b": 9.299, "c": 11.871, "beta": 112.27}, "sites": [["Sr", "4e", 0.045, 0.1614, 0.3484], ["Sr", "4e", 0.4204, 0.1342, 0.1696], ["Sn", "4e", 0.2915, 0.6821, 0.9849], ["Se", "4e", 0.0397, 0.6432, 0.4412], ["Se", "4e", 0.2497, 0.6103, 0.7709], ["Se", "4e", 0.2568, 0.0212, 0.6156], ["Se", "4e", 0.4161, 0.1824, 0.9042]], "relaxed_in": "r²SCAN+rVV10", "before_relaxation": {"source": "a guess, made by putting other elements into another crystal's structure, and relaxing or resizing it with learned potentials", "space_group": "P2_1/c", "cell": {"a": 8.268, "b": 9.129, "c": 12.036, "beta": 113.76}, "sites": [["Sr", "4e", 0.0371, 0.1545, 0.3447], ["Sr", "4e", 0.4112, 0.1214, 0.1616], ["Sn", "4e", 0.3025, 0.6827, 0.9888], ["Se", "4e", 0.0612, 0.6345, 0.4493], ["Se", "4e", 0.2525, 0.6138, 0.7743], ["Se", "4e", 0.2593, 0.0253, 0.6136], ["Se", "4e", 0.4041, 0.1856, 0.8981]]}}, "notes_on_the_results": {"notes": ["DFT reaches this structure both by itself and after a learned potential has taken the relaxation's first steps. No distortion of lower symmetry was looked for, except any that an order of spins or orbitals brings, so the crystal may be unstable against one.", "Through its 7 Se, Sr1 shares faces with 2 Sr, edges with 2 Sr and 3 Sn, and corners with 9 Sr and 1 Sn. Through its 8 Se, Sr2 shares faces with 4 Sr, edges with 2 Sr and 2 Sn, and corners with 7 Sr and 4 Sn. Through its 4 Se, Sn shares edges with 5 Sr, and corners with 5 Sr.", "Another structure of this formula, one built by analogy with a form of Sr₂GeSe₄, in space group Ama2, lies 24 meV per atom below the crystal. That structure has a formation energy of −1.541 eV per atom and 30.1 Å³ per atom, and is listed with 14 atoms in its primitive cell. On its own mesh of k-points, that structure's gap is 2.4 eV in r²SCAN+rVV10.", "No moments survive from a start with parallel spins.", "The band gap is direct, at Γ."], "on_the_method": {"known_error": "On compounds with a large volume per atom in our tests, it missed measured formation enthalpies by 0.06 eV per atom and volumes by 1.7% on average. Its competing phases and elements may have used any of our builds. Put on one zero, their energies agreed within 0.13 meV per atom in nine of ten, but about one magnetic run in fifty ended in another state."}}, "run_times": {"relaxation_and_ground_state": ["The learned potential PET-MAD, first guess at the structure, which DFT may not use (28 atoms): 17 s on 4 vCPUs (Intel Xeon).", "r²SCAN+rVV10 single point, 3 runs (28 atoms): from 16 s (12 k-points, spin-polarised) to 21 s (48 k-points) on 16 vCPUs (AMD EPYC), summing to 54 s.", "r²SCAN+rVV10 single point (28 atoms, 12 k-points): 21 s on 4 vCPUs (AMD EPYC).", "r²SCAN+rVV10 relaxation, 2 runs (28 atoms, 12 k-points): 21 s (6 steps) and 25 s (7 steps) on 16 vCPUs (AMD EPYC).", "r²SCAN+rVV10 single point with band energies, 2 runs (28 atoms, 12 k-points): 14 s (bands at 5 k-points) and 50 s (bands at 62 k-points) on 16 vCPUs (AMD EPYC).", "r²SCAN+rVV10+SOC single point with band energies (28 atoms, 12 k-points, bands at 13 k-points): 52 s on 16 vCPUs (AMD EPYC).", "Together these used 60 vCPU-minutes."]}}